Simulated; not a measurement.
{"formula": "Hf4Ru3Pd", "space_group": "Pmmm", "property": "Mössbauer parameters", "of": {"nucleus": "99Ru"}, "method": {"name": "r²SCAN", "program": "dft", "known_error": "In our tests its isomer shifts missed 11 measured ones by 0.06 mm/s on average, of a range of 1.9."}, "notes": ["The parameters are for atoms at rest. Velocities are for the γ ray of 89.4 keV. The coupling is eQVzz, for the excited level's tabulated quadrupole moment Q of +231 mb (Stone, IAEA, INDC(NDS)-0833, 2021). A site's number counts its element's sites in the structure's order.", "The isomer shift is against Ru metal, from the density at the nucleus by a straight line that is fitted to the measured shifts of 11 sites. Four of those are complex ions, which we calculated in salts of our own choice. We haven't compared this nucleus's calculated couplings with measured ones.", "Spin–orbit coupling is left out, which can move the gradients at and beside Hf. In our tests it moved some heavy elements' by next to nothing, and Bi's in Bi₂Se₃ by over half."], "structure": {"cell": {"a": 3.227, "b": 4.617, "c": 9.209}, "sites": [["Hf", "1a", 0, 0, 0], ["Hf", "1c", 0, 0, 0.5], ["Hf", "2r", 0, 0.5, 0.2444], ["Ru", "1f", 0.5, 0.5, 0], ["Ru", "2s", 0.5, 0, 0.2491], ["Pd", "1h", 0.5, 0.5, 0.5]], "relaxed_in": "r²SCAN", "starting_structure": "a calculated one from the Alexandria database"}, "values": {"sites": {"Ru1": {"isomer_shift_mm_per_s": -0.09, "quadrupole_coupling_mm_per_s": 0.07, "Vzz_1e21_V_per_m2": 0.91, "asymmetry": 0.49, "Vzz_axis": "along c"}, "Ru2": {"isomer_shift_mm_per_s": -0.04, "quadrupole_coupling_mm_per_s": -0.17, "Vzz_1e21_V_per_m2": -2.17, "asymmetry": 0.22, "Vzz_axis": "along a"}}, "mean_isomer_shift_mm_per_s": -0.05}, "ground_state": {"method": "r²SCAN", "program": "dft", "energy_above_hull_meV_per_atom": 57, "magnetic_order": "none"}, "notes_on_the_results": {"notes": ["At Ru1, a coarser mesh of k-points changes the quadrupole coupling by 0.01 mm/s.", "By Löwdin's projections, Ru1's d orbitals hold 7.43 electrons, and dxy + dx²−y² − (dxz + dyz)/2 − dz² is −0.01, with z along the axis of Vzz; Ru2's d orbitals hold 7.43 electrons, and dxy + dx²−y² − (dxz + dyz)/2 − dz² is +0.03, with z along the axis of Vzz. These counts move charge from anions to cations, so they compare only between sites with like neighbours, and to about 0.03 electron. A positive imbalance makes Vzz more positive, but uneven p orbitals, which aren't counted, often outweigh it."]}, "run_times": {"this_property": ["r²SCAN single point with electric field gradients, 2 runs (8 atoms): 18 s (1,300 k-points) and 36 s (2,808 k-points) on 16 vCPUs (AMD EPYC).", "r²SCAN single point (8 atoms, 616 k-points): 55 s on 4 vCPUs (Intel Xeon).", "Together these used 18 vCPU-minutes."]}}